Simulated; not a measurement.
{"property": "how strain changes a point defect's energies", "host": "rock-salt TaC", "formula": "TaC", "defect": "Ni on a site of Ta", "symbol": "Ni_Ta", "method": "Plane-wave PAW DFT, in a supercell of 128 sites with 6×6×6 k-points, Methfessel–Paxton smearing of 0.2 eV and the defect's own symmetry, at 0 K and without vibrations, dispersion or spin–orbit coupling. It started on that site and was rattled and relaxed, and no other site was searched. PBEsol relaxed the atoms to 0.005 eV/Å without strain, and to 0.01 at each strain of the series. r²SCAN and RPBE each moved the atoms again, without strain. Each method has its own lattice and elastic constants, and its cutoff's middle is 390 eV in PBEsol, 570 eV in r²SCAN and 390 eV in RPBE. Each relaxed cell was searched for lower electronic states of that symmetry. A strained one starts from the unstrained structure and magnetic order, so another form may come lower under strain. Dipoles come from the stress less the perfect supercell's, averaged over the defect's own symmetry.", "known_error": "On about 4×4×4 k-points the main method (PBEsol, or RPBE in Fe, Co and Ni) missed 63 measured volumes of solutes and vacancies in elemental metals by just over 25% of their mean size on average, with every clear sign right, which narrowly fails a mark that was set beforehand. It was worst in iron and for both vacancies that were checked, whose contractions came out about twice the measured ones. No compound was checked. The series' departures from straight lines depend on the k-mesh, and are unsure.", "definitions": "Strain and stress are positive in tension. The conventional cell's a lies along x and its b in the plane of x and y, and tensors are listed as xx, yy, zz, yz, xz and xy. The elastic dipole is minus the formation energy's slope in the strain, with the atoms' chemical potentials fixed. The relaxation volume is that energy's slope in the pressure, where 1 Å³ is 6.24 meV/GPa. It's the crystal's change of volume at a fixed number of sites. An atom's listed neighbours are only its nearest, and may leave out bonds that are over about a tenth longer. Under biaxial strain the crystal is a film on the named plane with a free face, and under uniaxial stress a bar along the named direction with free sides, both by linear elasticity.", "notes": ["At a biaxial strain of -2% in PBEsol, the defect may have changed its form, as an atom moved 0.42 Å."], "host_crystal": {"space_group": "Fm-3m", "a_b_c_Å": {"PBEsol": [4.439, 4.439, 4.439], "r²SCAN": [4.462, 4.462, 4.462], "RPBE": [4.495, 4.495, 4.495]}, "volume_per_atom_Å3": {"PBEsol": 10.93, "r²SCAN": 11.1, "RPBE": 11.36}, "bulk_modulus_GPa": {"PBEsol": 341, "r²SCAN": 336, "RPBE": 310}, "elastic_constants_in_PBEsol_GPa": {"C11": 774, "C12": 125, "C44": 185}}, "structure_in_PBEsol": {"point_group_within_0.04_Å": "3m", "in_words": "One Ni has 3 C at 1.97 Å, and lies 0.60 Å from a site of Ta, which in the perfect crystal has 6 neighbours at a mean 2.22 Å.", "nearest_atoms_Å": ["Ni 0.00 0.00 0.00", "C -0.35 1.91 -0.35", "C 1.91 -0.35 -0.35", "C -0.35 -0.35 1.91"]}, "Bader_charges_and_volumes_in_PBEsol": "Ni +0.46 e and 9.8 Å³; the perfect host's C -1.86 e and 10.9 Å³; the perfect host's Ta +1.86 e and 10.9 Å³", "elastic_dipole_eV": {"PBEsol": [-1.4, -1.4, -1.4, 1.3, 1.3, 1.3], "r²SCAN": [-0.3, -0.3, -0.3, 1.5, 1.5, 1.5], "RPBE": [-0.3, -0.3, -0.3, 1.3, 1.3, 1.3]}, "relaxation_volume_Å3": {"PBEsol": -0.6, "r²SCAN": -0.2, "RPBE": -0.2}, "slopes_of_the_formation_energy": {"meV_per_%_of_biaxial_strain": {"(0 0 1)": {"PBEsol": 23, "r²SCAN": 5, "RPBE": 5}}, "meV_per_%_of_strain_under_uniaxial_stress": {"[1 0 0]": {"PBEsol": 10, "r²SCAN": 2, "RPBE": 2}}}, "agreement_of_the_methods": "Each of the defect's volumes and slopes has 3 methods. Of the 2 that aren't close to zero, they agree on every sign, and their range is a median 77% of the largest size.", "series_in_PBEsol": {"hydrostatic_pressure": {"volume_change_%": [-1.5, 0.0, 1.5], "pressure_GPa": [5.29, 0.0, -4.95], "defect": {"change_in_formation_energy_meV": [-28, 0, 14], "mean_distance_from_Ni_to_its_3_nearest_C_Å": [1.973, 1.974, 1.975]}}, "biaxial_strain_on_(0 0 1)": {"strain_%": [-2.0, -1.0, 0.0, 1.0, 2.0], "stress_GPa": [-19.39, -9.12, 0.0, 8.07, 15.18], "volume_change_per_unit_strain": 1.68, "defect": {"change_in_formation_energy_meV": [-210, -60, 0, -8, -71], "mean_distance_from_Ni_to_its_3_nearest_C_Å": [2.059, 1.98, 1.974, 1.98, 1.999]}}, "uniaxial_stress_along_[1 0 0]": {"strain_%": [-1.0, 0.0, 1.0], "stress_GPa": [-7.78, 0.0, 7.0], "volume_change_per_unit_strain": 0.72, "defect": {"change_in_formation_energy_meV": [-31, 0, -9], "mean_distance_from_Ni_to_its_3_nearest_C_Å": [1.98, 1.974, 1.977]}}}, "run_times": ["PBEsol relaxation, in the DFT code (128 atoms): 90 s on 32 vCPUs (AMD EPYC).", "PBEsol relaxation and search for lower states of the perfect supercell, in the DFT code (128 atoms): 142 s on 32 vCPUs (Intel Xeon).", "PBEsol relaxation and search for lower states, in the DFT code (128 atoms): 2,179 s on 32 vCPUs (Intel Xeon).", "PBEsol relaxations and searches for lower states under strain of the perfect supercell, in the DFT code, 3 runs (128 atoms): 517 to 1,836 s each on 32 vCPUs (AMD EPYC, Intel Xeon).", "PBEsol relaxations and searches for lower states under strain, in the DFT code, 3 runs (128 atoms): 2,669 to 11,162 s each on 32 vCPUs (AMD EPYC, Intel Xeon).", "PBEsol relaxations and searches for lower states under strain, in the DFT code, in which at least one calculation stopped for want of memory, 2 runs (128 atoms): 638 to 2,235 s each on 32 vCPUs (AMD EPYC, Intel Xeon).", "r²SCAN relaxation and search for lower states of the perfect supercell, in the DFT code (128 atoms): 641 s on 32 vCPUs (Intel Xeon).", "r²SCAN relaxation and search for lower states, in the DFT code, in which at least one calculation stopped for want of memory (128 atoms): 1,197 s on 32 vCPUs (AMD EPYC 9755).", "r²SCAN relaxation and search for lower states, in the DFT code (128 atoms): 2,412 s on 32 vCPUs (AMD EPYC).", "RPBE relaxation and search for lower states of the perfect supercell, in the DFT code (128 atoms): 167 s on 32 vCPUs (Intel Xeon).", "RPBE relaxation and search for lower states, in the DFT code (128 atoms): 1,039 s on 32 vCPUs (AMD EPYC 9755)."]}